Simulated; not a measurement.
{"formula": "MnS", "space_group": "Fm-3m", "property": "the elastic constants, and the bulk, shear and Young's moduli, in a hybrid", "method": {"name": "small strains in a hybrid, starting from the crystal as relaxed in r²SCANh", "program": "dft", "run_in": "r²SCANh", "as_run": ["The DFT code strained the relaxed crystal in r²SCANh. Its stresses aren't corrected for its coarse k-mesh, since r²SCAN may not hold this insulator's state."], "in_general": "The crystal is strained slightly along each independent direction, in the hybrid that relaxed it and its own magnetic order. Each cell's atoms are relaxed on a coarse k-mesh, and r²SCAN's change of stress on a fine one corrects for that, except in a magnetic or correlated insulator, or where a strain nearly closes r²SCAN's gap. The moduli are Hill's means at 0 K. The DFT code relaxes the crystal and each strained cell's atoms, and gives the stresses. Our own scripts combine them and fit the constants."}, "notes": ["The DFT code strained the relaxed crystal in r²SCANh. Its stresses aren't corrected for its coarse k-mesh, since r²SCAN may not hold this insulator's state."], "values": {"bulk_modulus_in_GPa": 85, "shear_modulus_in_GPa": 49, "Young's_modulus_in_GPa": 123}, "structure": {"cell": {"a": 5.194}, "sites": [["Mn", "4a", 0, 0, 0], ["S", "4b", 0.5, 0.5, 0.5]], "relaxed_in": "r²SCANh", "starting_structure": "a measured one from the Crystallography Open Database"}, "notes_on_the_results": {"notes": ["Elastic constants in GPa (atoms relaxed under strains of about 1%, averaged over magnetic domains): C₁₁ = 151, C₁₂ = 51.8, C₄₄ = 48.1.", "A polycrystal, by Hill's mean: bulk modulus 85.0 GPa, shear modulus 48.8 GPa, Young's modulus 123 GPa, Poisson's ratio 0.26."]}, "run_times": {"this_calculation": ["r²SCANh relaxation in a fixed cell for the elastic constants, 5 runs (4 atoms, 108 k-points, spin-polarised, 1 step): 19 to 49 s each on 16 vCPUs, summing to 2.8 min."]}}